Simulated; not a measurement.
{"formula": "NaGeTaO5", "space_group": "C2/c", "property": "band gap under pressure", "method": {"name": "r²SCAN, from cells of slightly less and more volume with the shape and atoms relaxed, at 0 K", "program": "dft", "known_error": "In our tests of r²SCAN on nine mostly stiff crystals without moments, the gap's dE/d ln V was on average 1.0 eV from the measured one and its dE/dP 7 meV per GPa, though a soft crystal's error per GPa can be many times that."}, "notes": ["The slopes leave out spin–orbit coupling, which can change them.", "The remaining notes are on the crystal's structure and ground state.", "In a wide-gap oxide of Ti, V, Nb, Ta, Mo or W, the gap in r²SCAN is typically 0 to 15% below the measured edge of absorption, by our tests."], "caution": "Some of these results are doubtful; see the notes after them.", "structure": {"cell": {"a": 6.851, "b": 8.914, "c": 7.412, "beta": 114.89}, "sites": [["Na", "4e", 0, 0.3264, 0.25], ["Ge", "4e", 0, 0.6823, 0.25], ["Ta", "4a", 0, 0, 0], ["O", "4e", 0, 0.0665, 0.25], ["O", "8f", 0.0976, 0.2058, 0.6118], ["O", "8f", 0.1957, 0.4391, 0.911]], "relaxed_in": "r²SCAN", "starting_structure": "a measured one from the Crystallography Open Database"}, "values": {"gap_slope_with_pressure_meV_per_GPa": 13.0, "gap_slope_with_log_volume_eV": -1.05, "least_direct_gap_slope_with_log_volume_eV": null, "hydrostatic_bulk_modulus_GPa": 80.4}, "ground_state": {"method": "r²SCAN", "program": "dft", "energy_above_hull_meV_per_atom": 0, "band_gap_eV": 4.06, "band_gap_with_spin_orbit_eV": 4.03, "magnetic_order": "none"}, "notes_on_the_results": {"notes": ["With 2% less and more volume (steps of 0.02 in ln V), and the shape and atoms relaxed, the pressure changes by +1.70 and −1.51 GPa, which is a bulk modulus of 80.4 GPa. Each 1% of volume changes a by 0.76%, b by 0.10% and c by 0.31%, and the angles too.", "The r²SCAN gap changes by +20 meV when squeezed and by −21 meV when stretched, so dE/d ln V is −1.05 eV and dE/dP is 13.0 meV per GPa.", "The least direct gap changes by +17 meV when squeezed and by −9 meV when stretched. Those make no single slope. The squeezed side alone gives a dE/d ln V of −0.87 eV and the stretched side −0.46, and neither counts as a result."]}, "run_times": {"this_property": ["r²SCAN relaxation in a fixed cell, 9 runs (16 atoms, 180 k-points): from 11 s (3 steps) to 26 s (6 steps) on 16 vCPUs (AMD EPYC), summing to 2.6 min.", "r²SCAN single point with band energies (16 atoms, 48 k-points, bands at 55 k-points): 14 s on 4 vCPUs (AMD EPYC).", "r²SCAN single point with band energies, 2 runs (16 atoms, 48 k-points): 6 s (bands at 60 k-points) and 8 s (bands at 59 k-points) on 16 vCPUs (AMD EPYC).", "Together these used 47 vCPU-minutes."]}}